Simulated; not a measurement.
{"formula": "Sr2Pd2In", "space_group": "C2/c", "property": "plasma frequency and Fermi velocity", "method": {"name": "r²SCAN", "program": "The DFT code and BoltzTraP2 26.3.1", "known_error": "In our tests on 28 metals, its plasma frequencies missed the measured ones by 13% in the median and were mostly too high, most of all in the magnets Fe and FeSn, at 1.7 and 2.6 times the measured."}, "caution": "Some of these results are doubtful; see the notes after them.", "values": {"plasma_frequency_eV": null, "rms_fermi_velocity_1e5_m_per_s": null, "resistivity_times_mean_free_path_1e-16_ohm_m2": null}, "structure": {"cell": {"a": 10.467, "b": 6.049, "c": 8.356, "beta": 103.71}, "sites": [["Sr", "8f", 0.1483, 0.1409, 0.1473], ["Pd", "8f", 0.1338, 0.3635, 0.503], ["In", "4e", 0, 0.6332, 0.25]], "relaxed_in": "r²SCAN", "starting_structure": "a measured one from the Crystallography Open Database"}, "ground_state": {"method": "r²SCAN", "program": "dft", "energy_above_hull_meV_per_atom": 0, "magnetic_order": "none"}, "notes_on_the_results": {"notes": ["BoltzTraP2 interpolated the bands from 1691 irreducible k-points. The sums over the Fermi surface are at 300 K, without spin–orbit coupling. The plasma frequency is Drude's, unscreened. All electrons are taken to have one mean free path λ, which isn't calculated. Correlations that make electrons heavier are left out. The figures below failed a check, so they are only a guide, and aren't given as values.", "The plasma frequency is 3.14 eV at 7° from c, 2.18 at 7° from the normal to the bc plane and 2.03 along b, with a root mean square of 2.50. The root-mean-square velocity is 4.48 × 10⁵ m/s.", "The resistivity times λ is 26.2 × 10⁻¹⁶ Ω m² at 10° from c, 46.4 at 10° from the normal to the bc plane and 56.2 along b, with a harmonic mean of 38.7.", "These figures fail our check of the slopes at some points, where the interpolated ones are about 11% too shallow.", "The remaining notes are on the crystal's structure and ground state.", "Learned potentials relaxed some other structures of this formula and put them higher, and DFT didn't calculate them, so one may still be lower."]}, "run_times": {"this_property": ["r²SCAN single point with band energies, 8 runs (10 atoms, 192 k-points): from 9 s (bands at 88 k-points) to 52 s (bands at 846 k-points) on 16 vCPUs, summing to 3.7 min.", "BoltzTraP2, band interpolation and Boltzmann transport, 4 runs (10 atoms, 7 bands): from 4 s (88 irreducible k-points) to 12 s (1,691 irreducible k-points) on 4 vCPUs (Intel Xeon), summing to 26 s.", "Together these used 60 vCPU-minutes."]}}